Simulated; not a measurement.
{"formula": "MgVSi2O6", "space_group": "C2/c", "property": "electric field gradients and quadrupole couplings", "method": {"name": "r²SCAN+U (U = 1 eV on V)", "program": "dft", "known_error": "In our tests on 74 crystals, none a known magnet or with a U, 83 quadrupole couplings lay typically 10% from the measured ones, but small ones can be far off, and in four salts with nearly degenerate d orbitals Fe's Mössbauer splittings were mostly 1.6 to 3 times too large."}, "notes": ["The gradients are for atoms at rest. Vzz is the tensor's principal value of largest size. A coupling is the size of eQVzz/h, for the isotope's tabulated quadrupole moment Q (Stone, IAEA, INDC(NDS)-0833, 2021). A site's number counts its element's sites in the structure's order.", "The gradients are those of the magnetic state, whose order, uneven filling of the orbitals or slight distortion can give a site a gradient or an asymmetry that the structure's symmetry forbids. Where it makes a site's atoms differ, the largest is given. An NQR line leaves out the hyperfine field of that order, which would split it.", "The remaining notes are on the crystal's structure and ground state.", "In our tests on oxides, the gap in r²SCAN with a U missed measured ones by 0.5 eV on average, and was about as often too wide as too narrow.", "r²SCAN+U can choose the wrong magnetic order, or give one to a crystal that really has none."], "caution": "Some of these results are doubtful; see the notes after them.", "structure": {"cell": {"a": 10.078, "b": 8.81, "c": 5.287, "beta": 111.5}, "sites": [["Mg", "4e", 0, 0.0984, 0.25], ["V", "4e", 0, 0.7298, 0.25], ["Si", "8f", 0.2106, 0.4099, 0.2077], ["O", "8f", 0.1172, 0.0885, 0.6669], ["O", "8f", 0.1284, 0.2522, 0.1716], ["O", "8f", 0.1533, 0.471, 0.8867]], "relaxed_in": "r²SCAN+U (U = 1 eV on V)", "starting_structure": "a calculated one from the Alexandria database"}, "values": {"sites": {"Mg": {"Vzz_1e21_V_per_m2": 0.109, "asymmetry": 0.09, "isotope": "25Mg", "quadrupole_coupling_size_MHz": 0.525, "highest_NQR_line_MHz": 0.157}, "V": {"Vzz_1e21_V_per_m2": -4.17, "asymmetry": 0.26, "Vzz_axis": "towards a neighbouring O", "isotope": "51V", "quadrupole_coupling_size_MHz": 5.24, "highest_NQR_line_MHz": 1.12}, "Si": {"Vzz_1e21_V_per_m2": -4.12, "asymmetry": 0.39}, "O1": {"Vzz_1e21_V_per_m2": 4.68, "asymmetry": 0.28, "isotope": "17O", "quadrupole_coupling_size_MHz": 2.89, "highest_NQR_line_MHz": 0.855}, "O2": {"Vzz_1e21_V_per_m2": 4.8, "asymmetry": 0.88, "isotope": "17O", "quadrupole_coupling_size_MHz": 2.97, "highest_NQR_line_MHz": 0.801}, "O3": {"Vzz_1e21_V_per_m2": 7.75, "asymmetry": 0.84, "isotope": "17O", "quadrupole_coupling_size_MHz": 4.79, "highest_NQR_line_MHz": 1.3}}}, "ground_state": {"method": "r²SCAN+U", "program": "dft", "energy_above_hull_meV_per_atom": 29, "magnetic_order": "antiferromagnetic"}, "notes_on_the_results": {"notes": ["By Löwdin's projections, V's d orbitals hold 3.55 electrons, and dxy + dx²−y² − (dxz + dyz)/2 − dz² is −0.07, with z along the axis of Vzz. These counts move charge from anions to cations, so they compare only between sites with like neighbours, and to about 0.03 electron. A positive imbalance makes Vzz more positive, but uneven p orbitals, which aren't counted, often outweigh it.", "Where the asymmetry is near 1, Vzz's sign and axis say little.", "The remaining notes are on the crystal's structure and ground state.", "Another structure of this formula, one from the Materials Project in space group Pbca, lies 13 meV per atom below the crystal."]}, "run_times": {"this_property": ["r²SCAN+U single point with electric field gradients (40 atoms, 112 k-points, spin-polarised): 48 s on 16 vCPUs (AMD EPYC).", "r²SCAN+U single point (40 atoms, 112 k-points, spin-polarised): 70 s on 16 vCPUs (AMD EPYC).", "Together these used 31 vCPU-minutes."]}}